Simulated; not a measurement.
{"material": "amorphous Si₅₇Sr₂₂Zr₁₅Al₆ oxide", "family": "silicate glasses and oxynitrides", "design": {"base": "Si", "second": "Zr", "second_percent": 15, "third": "Sr", "third_percent": 22, "fourth": "Al", "fourth_percent": 6, "nitrogen": 0}, "nominal_atomic_percent": {"Al": 2.18, "O": 63.64, "Si": 20.73, "Sr": 8.0, "Zr": 5.45}, "method": "One cell of this glass, which learned potentials quenched from the melt and DFT then relaxed. One cell's values scatter about the glass's. Springs kept the hot anions from pairing. So fast a quench leaves more disorder than a real glass has, and the composition may really crystallise or unmix. VASP then calculated the cells in r²SCAN+rVV10 at one k-point, without spin. A learned potential proposes how the ions follow a strain or a field, and directions in which it slides are pinned. That can leave one cell's modulus a fifth too high. The moduli are Voigt's averages, an upper bound. Neighbours are counted within 1.32 times the cation's usual distance to its three nearest anions, and their means are over the cations. The mean bond length averages each kind of bond's median. The formation energy is from the elements' crystals and molecules, with no correction. The electrons' responses are plain r²SCAN's. The spectrum is of independent electrons on a finer mesh, with the empty bands raised by HSE06's shift. Tauc's line is fitted where α is 30,000 to 200,000 per cm, and no gap is given where it ends well below the cells' lowest transitions. The index is at 633 nm, from ε∞ in a finite field, with that spectrum's dispersion.", "check_against_measurements": {"summary": "Against measurements on dense films and bulk glasses of oxides and oxynitrides, this method's mean error, and its root-mean-square error in a change, were: density 1% low and 5% (45 cases); Young's modulus 18% low and 21% (29 cases); index 1% high and 3% (34 cases); dielectric constant κ 3% low and 37% (76 cases); Tauc gap 13% low and 23% (31 cases, and 1 with no value). Over amorphous materials of all sorts, they were 1% high and 2% for 50 bond lengths, and 1% high and 13% for 53 coordination numbers. No formation energy or thermal conductivity was compared.", "properties": {"density": {"bar": "met", "least_change_taken_as_resolved": "12%"}, "Young's modulus": {"bar": "missed, with an error in a change of 21% (23% among films), against a bar of 11% and 64% for predicting no change", "least_change_taken_as_resolved": "26%"}, "refractive index": {"bar": "missed, with an error in a change of 4.1% among films, against a bar of 3.5% and 19% for predicting no change", "least_change_taken_as_resolved": "7%"}, "dielectric constant κ": {"bar": "missed, with an error in a change of 37% (45% among films), against a bar of 15% and 90% for predicting no change", "least_change_taken_as_resolved": "57%"}, "Tauc gap": {"bar": "missed, with an error in a change of 23%, against a bar of 9% and 39% for predicting no change", "least_change_taken_as_resolved": "26%"}, "mean bond length": {"bar": "missed, with an error in a change of 2.7% among films, against a bar of 2% and 22% for predicting no change", "least_change_taken_as_resolved": "4%"}, "mean coordination number": {"bar": "missed, with an error in a change of 13% (15% among films), against a bar of 10% and 69% for predicting no change", "least_change_taken_as_resolved": "17%"}}}, "atoms_in_the_cell": {"Al": 2, "O": 63, "Si": 20, "Sr": 8, "Zr": 6}, "density_g_per_cm3": 3.439, "youngs_modulus_gpa": 63.616, "mean_coordination": 4.917, "mean_bond_length_angstrom": 2.015, "formation_energy_ev_per_atom": -3.193, "bulk_modulus_gpa": 43.996, "shear_modulus_gpa": 25.264, "failures": [], "structure_from_the_learned_potential": {"cubic_cell_side_angstrom": 11.223, "positions_angstrom": {"Al": [[4.337, 2.229, 2.239], [1.251, 10.086, 3.296]], "O": [[4.852, 9.981, 4.561], [10.697, 0.935, 8.086], [8.347, 2.331, 7.403], [6.832, 3.722, 3.95], [10.575, 3.536, 1.007], [4.766, 3.402, 10.159], [7.115, 9.501, 5.959], [8.374, 6.074, 10.554], [2.778, 8.439, 10.725], [2.935, 7.608, 8.265], [3.185, 1.856, 0.925], [7.839, 0.9, 10.936], [1.505, 2.838, 4.043], [0.78, 1.368, 1.645], [10.79, 10.501, 3.103], [2.462, 5.002, 8.822], [7.228, 7.622, 1.239], [4.746, 7.982, 1.87], [2.271, 10.68, 4.642], [4.883, 5.381, 4.956], [1.036, 2.81, 10.158], [9.332, 1.399, 2.431], [10.838, 5.078, 10.127], [2.198, 10.5, 1.851], [2.307, 6.181, 6.272], [5.853, 5.7, 2.511], [8.779, 5.777, 1.945], [4.911, 9.139, 9.104], [9.727, 4.062, 3.514], [9.708, 10.343, 9.64], [1.549, 1.628, 6.523], [7.295, 9.666, 10.24], [9.919, 7.786, 0.575], [5.078, 7.779, 5.96], [4.195, 3.716, 3.209], [9.963, 7.109, 8.527], [8.08, 10.628, 3.385], [8.853, 4.685, 8.431], [5.983, 0.4, 8.892], [6.951, 5.944, 6.697], [10.017, 9.828, 6.895], [9.04, 6.321, 4.644], [7.241, 3.156, 9.745], [6.473, 8.084, 3.764], [2.483, 6.097, 3.43], [9.237, 10.381, 0.944], [4.011, 0.774, 6.074], [5.181, 10.954, 11.14], [9.75, 2.681, 9.842], [3.519, 3.385, 6.162], [4.572, 5.743, 7.532], [11.159, 6.189, 3.093], [5.853, 2.079, 1.364], [4.241, 0.879, 3.363], [10.516, 1.911, 4.98], [0.895, 10.17, 8.494], [4.54, 6.774, 10.311], [0.735, 4.106, 5.963], [1.698, 0.209, 10.687], [3.115, 1.83, 8.418], [1.532, 7.632, 1.573], [2.859, 5.051, 0.604], [1.169, 8.418, 3.997]], "Si": [[5.462, 6.224, 6.246], [2.971, 6.038, 7.728], [8.655, 6.918, 0.759], [3.833, 8.043, 9.58], [1.244, 7.09, 3.067], [0.658, 2.569, 5.484], [2.046, 0.657, 0.992], [9.598, 5.848, 9.385], [10.846, 3.537, 10.657], [8.508, 10.68, 10.729], [3.796, 0.015, 4.645], [8.558, 3.058, 8.795], [6.121, 7.302, 2.384], [5.939, 8.888, 5.114], [5.826, 10.296, 9.796], [5.525, 4.559, 3.668], [10.523, 10.547, 8.219], [3.172, 1.967, 6.793], [9.658, 5.678, 3.337], [9.357, 10.971, 2.492]], "Sr": [[8.552, 0.316, 5.782], [8.547, 4.143, 5.745], [0.43, 9.126, 11.086], [8.728, 7.756, 6.545], [1.576, 8.789, 6.433], [5.954, 10.54, 2.162], [6.269, 5.325, 9.31], [7.965, 3.301, 1.674]], "Zr": [[2.506, 4.612, 4.872], [5.939, 1.712, 10.502], [2.9, 3.807, 10.363], [10.942, 2.519, 2.792], [3.303, 6.969, 0.888], [1.288, 1.051, 8.927]]}}, "structure_relaxed_by_dft": {"cubic_cell_side_angstrom": 11.152, "positions_angstrom": {"Al": [[4.266, 2.247, 2.211], [1.24, 9.998, 3.296]], "O": [[4.878, 9.937, 4.466], [10.703, 1.006, 8.034], [8.313, 2.301, 7.313], [6.766, 3.739, 3.86], [10.49, 3.494, 1.026], [4.725, 3.461, 10.168], [7.072, 9.436, 5.965], [8.347, 6.018, 10.512], [2.799, 8.428, 10.726], [2.861, 7.523, 8.28], [3.097, 1.894, 0.913], [7.718, 0.902, 10.944], [1.525, 2.772, 4.01], [0.685, 1.302, 1.551], [10.711, 10.425, 3.118], [2.398, 4.917, 8.777], [7.221, 7.588, 1.259], [4.764, 8.077, 1.888], [2.282, 10.579, 4.642], [4.857, 5.393, 4.911], [1.019, 2.742, 10.101], [9.216, 1.354, 2.48], [10.795, 5.01, 10.062], [2.216, 10.454, 1.885], [2.27, 6.135, 6.23], [5.71, 5.706, 2.414], [8.742, 5.709, 1.962], [4.881, 9.048, 9.002], [9.649, 3.967, 3.527], [9.583, 10.348, 9.511], [1.624, 1.61, 6.51], [7.213, 9.604, 10.228], [9.904, 7.72, 0.626], [4.962, 7.786, 5.958], [4.116, 3.729, 3.18], [9.942, 7.098, 8.518], [7.975, 10.443, 3.283], [8.814, 4.663, 8.362], [6.002, 0.394, 8.775], [6.897, 5.981, 6.663], [9.938, 9.853, 6.789], [9.077, 6.273, 4.635], [7.148, 3.129, 9.607], [6.464, 7.916, 3.838], [2.567, 6.137, 3.389], [9.264, 10.331, 0.886], [4.071, 0.779, 6.02], [5.034, 10.917, 10.971], [9.63, 2.642, 9.813], [3.548, 3.396, 6.107], [4.519, 5.703, 7.497], [0.035, 5.998, 3.078], [5.767, 2.071, 1.325], [4.189, 0.906, 3.326], [10.496, 1.812, 4.969], [0.869, 10.091, 8.418], [4.512, 6.716, 10.306], [0.745, 4.06, 5.92], [1.737, 0.143, 10.597], [3.221, 1.818, 8.386], [1.512, 7.634, 1.576], [2.772, 5.058, 0.676], [1.094, 8.341, 4.01]], "Si": [[5.394, 6.234, 6.219], [2.908, 5.966, 7.7], [8.629, 6.862, 0.788], [3.802, 7.98, 9.559], [1.245, 7.039, 3.054], [0.687, 2.511, 5.47], [2.011, 0.635, 0.97], [9.567, 5.81, 9.336], [10.766, 3.469, 10.603], [8.435, 10.639, 10.66], [3.797, 0.013, 4.602], [8.498, 3.033, 8.708], [6.094, 7.3, 2.387], [5.903, 8.831, 5.101], [5.77, 10.231, 9.685], [5.453, 4.578, 3.603], [10.448, 10.55, 8.123], [3.249, 1.973, 6.759], [9.649, 5.582, 3.33], [9.284, 10.85, 2.461]], "Sr": [[8.45, 0.316, 5.652], [8.414, 4.14, 5.703], [0.419, 9.036, 10.916], [8.731, 7.732, 6.492], [1.596, 8.705, 6.403], [5.86, 10.52, 2.044], [6.228, 5.326, 9.257], [7.914, 3.238, 1.609]], "Zr": [[2.498, 4.587, 4.81], [5.836, 1.72, 10.38], [2.848, 3.802, 10.384], [10.866, 2.437, 2.802], [3.315, 6.956, 0.98], [1.367, 1.027, 8.852]]}}, "run_times": ["melt and quench on the learned potential PET-MAD-S 1.6 (with VASP's single points, to correct its pressure), 6 runs (99 to 102 atoms): 4,795 to 7,086 s each on 4 vCPUs (AMD EPYC).", "r²SCAN+rVV10 relaxation in VASP, 6 runs (99 to 102 atoms): 499 to 1,974 s each on 16 vCPUs (AMD EPYC, Intel Xeon).", "r²SCAN response to a field in VASP, 4 runs (99 to 102 atoms): 1,049 to 1,741 s each on 16 vCPUs (AMD EPYC, Intel Xeon).", "r²SCAN+rVV10 force constants in VASP, 4 runs (99 to 102 atoms): 437 to 867 s each on 16 vCPUs (AMD EPYC, Intel Xeon).", "r²SCAN+rVV10 elastic constants in VASP, 5 runs (99 to 102 atoms): 539 to 964 s each on 16 vCPUs (AMD EPYC).", "HSE06 levels in VASP, 4 runs (99 to 102 atoms): 171 to 280 s each on 16 vCPUs (AMD EPYC, Intel Xeon).", "r²SCAN optical spectrum in VASP, 4 runs (99 to 102 atoms): 477 to 902 s each on 16 vCPUs (AMD EPYC, Intel Xeon).", "r²SCAN+rVV10 elastic constants in VASP, with no result: 694 s on 16 vCPUs (Intel Xeon)."]}